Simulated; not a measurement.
{"formula": "MgAl2Te4", "space_group": "I-4", "property": "Raman spectrum", "method": {"name": "harmonic modes at Γ, from force constants by displacements in r²SCAN+rVV10, and Born charges and Raman tensors by perturbation theory in r²SCAN, with Placzek's formula for a powder's areas at 532 nm and 300 K, off resonance", "program": "The DFT code, with our own scripts for the modes, their symmetries and their areas", "known_error": "In our tests on 40 insulators, half of 110 measured Raman lines were met within 1.4%, and nine in ten within 7%; the line of largest area was the one that is measured strongest in 8 of 10 crystals (whose spectra we took from memory), and no efficiency was set against a measured one."}, "notes": ["Strongest means of largest area. Widths aren't calculated, and a narrow line may stand taller.", "Only a few kinds of bond are examined in naming a mode's motion, so it may also stretch others.", "Stability away from Γ wasn't calculated.", "The values leave out spin–orbit coupling.", "The remaining notes are on the crystal's structure and ground state.", "The gap in r²SCAN+rVV10 is typically 20 to 30% too narrow, by our tests.", "With spin–orbit coupling a gap in r²SCAN+rVV10 is usually too narrow, so it needn't be nearer the real one than the gap without."], "caution": "Some of these results are doubtful; see the notes after them.", "values": {"lines_allowed_by_symmetry": 13, "strongest_line_cm-1": 98, "strongest_line_percent_of_area": 59, "strongest_line_efficiency_1e-9_per_cm_per_sr": 2900, "total_efficiency_1e-9_per_cm_per_sr": 4900, "lines": [{"frequency_cm-1": 61, "symmetry": "E", "area_percent_of_strongest": 28, "kinetic_energy_and_motion": "Te 90%"}, {"frequency_cm-1": 86, "symmetry": "B", "area_percent_of_strongest": 7, "kinetic_energy_and_motion": "Te 80%"}, {"frequency_cm-1": 89, "symmetry": "E", "area_percent_of_strongest": 12, "kinetic_energy_and_motion": "Te 87%"}, {"frequency_cm-1": 96, "symmetry": "B", "area_percent_of_strongest": 9, "kinetic_energy_and_motion": "Te 91%"}, {"frequency_cm-1": 98, "symmetry": "A", "area_percent_of_strongest": 100, "kinetic_energy_and_motion": "Te 100%"}, {"frequency_cm-1": 128, "symmetry": "A", "area_percent_of_strongest": 10, "kinetic_energy_and_motion": "Te 100%"}, {"frequency_cm-1": 146, "symmetry": "A", "area_percent_of_strongest": "<1", "kinetic_energy_and_motion": "Te 100%"}, {"frequency_cm-1": 241, "symmetry": "E", "area_percent_of_strongest": "<1", "kinetic_energy_and_motion": "Mg 85%; stretches Mg–Te"}, {"frequency_cm-1": 245, "symmetry": "B", "area_percent_of_strongest": "<1", "kinetic_energy_and_motion": "Mg 71%, Te 20%; stretches Mg–Te"}, {"frequency_cm-1": 269, "symmetry": "B", "area_percent_of_strongest": "<1", "kinetic_energy_and_motion": "Al 78%, Te 16%; stretches Al–Te"}, {"frequency_cm-1": 290, "symmetry": "E", "area_percent_of_strongest": "<1", "kinetic_energy_and_motion": "Al 85%; stretches Al–Te"}, {"frequency_cm-1": 323, "symmetry": "E", "area_percent_of_strongest": "<1", "kinetic_energy_and_motion": "Al 90%; stretches Al–Te"}, {"frequency_cm-1": 333, "symmetry": "B", "area_percent_of_strongest": "<1", "kinetic_energy_and_motion": "Al 87%; stretches Al–Te"}], "optical_modes_by_where_symmetry_allows_them": {"Raman": "3A", "Raman and infrared": "5B + 5E"}, "mean_electronic_permittivity": 6.35}, "structure": {"cell": {"a": 6.194, "c": 11.756}, "sites": [["Mg", "2a", 0, 0, 0], ["Al", "2b", 0, 0, 0.5], ["Al", "2c", 0, 0.5, 0.25], ["Te", "8g", 0.23, 0.2462, 0.6359]], "relaxed_in": "r²SCAN+rVV10", "starting_structure": "a calculated one, made by putting other elements into a structure from the Materials Project or the Crystallography Open Database and relaxing it with the learned potential PET-OMat"}, "ground_state": {"method": "r²SCAN+rVV10", "program": "dft", "energy_above_hull_meV_per_atom": 0, "magnetic_order": "none"}, "notes_on_the_results": {"notes": ["In the vibration at 98 cm⁻¹, with the largest move of an atom taken as 0.1 Å, the first-order changes of length include +0.02 to +0.04 Å for Al–Te (2.63 Å long) and +0.05 Å for Mg–Te (2.80 Å long).", "With a least direct gap of only 2.59 eV in r²SCAN+rVV10, the Raman strengths are rough, and in our test a gap of 1.2 eV gave ZnO the wrong strongest line. They grow fast as a gap narrows, so any error in the gap shows in them, and a laser of 2.33 eV that is near the real gap, or above it, gives other strengths, by resonance.", "Polar modes are given at their transverse frequencies, with only the Raman area that is scattered within about 15 cm⁻¹ of those. Their longitudinal and oblique waves scatter at other frequencies, up to 345 cm⁻¹, and are left out of the lines, the total and the shares.", "The remaining notes are on the crystal's structure and ground state.", "Learned potentials relaxed some other structures of this formula and put them higher, and DFT didn't calculate them, so one may still be lower."]}, "run_times": {"this_property": ["r²SCAN+rVV10 finite-difference Γ-point phonons with their ground state (7 atoms, 75 k-points): 34 s on 16 vCPUs (AMD EPYC).", "r²SCAN DFPT permittivity and Born charges with their ground state (7 atoms, 75 k-points, further k-points of its own for the field's response): 19 s on 16 vCPUs (AMD EPYC).", "r²SCAN DFPT Raman tensors and χ⁽²⁾ with their ground state (7 atoms, 4×4×4 k-mesh, 7×7×7 k-mesh for the density and further k-points of its own for the field's response): 3.0 min on 16 vCPUs (AMD EPYC).", "Together these used 62 vCPU-minutes."]}}